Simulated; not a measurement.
{"formula": "NiSiO3", "space_group": "C2/c", "property": "shifts of the vibrations at Γ with pressure", "method": {"name": "harmonic modes at Γ, from force constants by displacements in r²SCAN+U, in cells with 2% less and more volume, with the shape and atoms relaxed, in the same magnetic order", "program": "The DFT code, with our own scripts for the modes and their slopes", "known_error": "We haven't tested a magnet's slopes against measurement, but in 14 insulators without moments, half of 62 measured slopes, all under 10 cm⁻¹ per GPa, were met within 0.4."}, "notes": ["A Grüneisen parameter is −d ln ν/d ln V, and a slope is that times the frequency over the bulk modulus, both at zero pressure and 0 K.", "In our tests, two codes' Grüneisen parameters differed by up to 0.15 for lines above 170 cm⁻¹, and mostly by up to 0.4 for those from 90 to 150, and none under 90 was compared. For a line near 90 cm⁻¹ that pressure softens fast, they were −5.9 and −4.4.", "Polar modes are taken at their transverse frequencies.", "The cell's angles change too, so the axes' changes needn't add up to the volume's.", "The remaining notes are on the crystal's structure and ground state.", "In our tests on oxides of divalent Mn or Ni, the gap in r²SCAN with a U was mostly too narrow, by up to 1.8 eV.", "r²SCAN+U can choose the wrong magnetic order, or give one to a crystal that really has none."], "caution": "Some of these results are doubtful; see the notes after them.", "values": {"highest_mode_slope_cm-1_per_GPa": null, "highest_mode_gruneisen_parameter": null, "least_gruneisen_parameter_of_modes_from_50_cm-1": null, "modes": [{"frequency_cm-1": 94, "symmetry": "Ag", "allowed_in": "Raman", "gruneisen_parameter": 6.5, "slope_cm-1_per_GPa": 5.0, "kinetic_energy_and_motion": "O 76%, Si 19%"}, {"frequency_cm-1": 129, "symmetry": "Bu", "allowed_in": "infrared", "gruneisen_parameter": 6.2, "slope_cm-1_per_GPa": 6.5, "kinetic_energy_and_motion": "O 76%, Ni 15%"}, {"frequency_cm-1": 135, "symmetry": "Bg", "allowed_in": "Raman", "gruneisen_parameter": 0.8, "slope_cm-1_per_GPa": 0.8, "kinetic_energy_and_motion": "Ni 50%, O 30%, Si 21%"}, {"frequency_cm-1": 146, "symmetry": "Bg", "allowed_in": "Raman", "gruneisen_parameter": 1.2, "slope_cm-1_per_GPa": 1.5, "kinetic_energy_and_motion": "O 55%, Ni 41%"}, {"frequency_cm-1": 158, "symmetry": "Ag", "allowed_in": "Raman", "gruneisen_parameter": 0.8, "slope_cm-1_per_GPa": 1.1, "kinetic_energy_and_motion": "Ni 75%"}, {"frequency_cm-1": 160, "symmetry": "Bg", "allowed_in": "Raman", "gruneisen_parameter": 0.2, "slope_cm-1_per_GPa": 0.3, "kinetic_energy_and_motion": "Ni 55%, O 32%"}, {"frequency_cm-1": 176, "symmetry": "Au", "allowed_in": "infrared", "gruneisen_parameter": 1.99, "slope_cm-1_per_GPa": 2.8, "kinetic_energy_and_motion": "O 54%, Ni 33%"}, {"frequency_cm-1": 182, "symmetry": "Bu", "allowed_in": "infrared", "gruneisen_parameter": 0.32, "slope_cm-1_per_GPa": 0.5, "kinetic_energy_and_motion": "Ni 86%"}, {"frequency_cm-1": 189, "symmetry": "Bg", "allowed_in": "Raman", "gruneisen_parameter": 1.94, "slope_cm-1_per_GPa": 3.0, "kinetic_energy_and_motion": "Ni 79%, O 15%"}, {"frequency_cm-1": 192, "symmetry": "Ag", "allowed_in": "Raman", "gruneisen_parameter": 1.41, "slope_cm-1_per_GPa": 2.2, "kinetic_energy_and_motion": "Ni 68%, O 20%"}, {"frequency_cm-1": 212, "symmetry": "Au", "allowed_in": "infrared", "gruneisen_parameter": 1.18, "slope_cm-1_per_GPa": 2.0, "kinetic_energy_and_motion": "Ni 86%"}, {"frequency_cm-1": 231, "symmetry": "Bu", "allowed_in": "infrared", "gruneisen_parameter": 0.43, "slope_cm-1_per_GPa": 0.8, "kinetic_energy_and_motion": "Ni 59%, O 37%"}, {"frequency_cm-1": 243, "symmetry": "Ag", "allowed_in": "Raman", "gruneisen_parameter": 1.8, "slope_cm-1_per_GPa": 3.5, "kinetic_energy_and_motion": "O 51%, Si 28%, Ni 21%"}, {"frequency_cm-1": 252, "symmetry": "Bg", "allowed_in": "Raman", "gruneisen_parameter": 0.71, "slope_cm-1_per_GPa": 1.4, "kinetic_energy_and_motion": "Ni 69%, O 21%"}, {"frequency_cm-1": 261, "symmetry": "Bu", "allowed_in": "infrared", "gruneisen_parameter": 1.3, "slope_cm-1_per_GPa": 2.8, "kinetic_energy_and_motion": "O 55%, Ni 34%"}, {"frequency_cm-1": 272, "symmetry": "Ag", "allowed_in": "Raman", "gruneisen_parameter": 1.54, "slope_cm-1_per_GPa": 3.4, "kinetic_energy_and_motion": "O 59%, Si 23%, Ni 18%"}, {"frequency_cm-1": 276, "symmetry": "Bu", "allowed_in": "infrared", "gruneisen_parameter": 0.82, "slope_cm-1_per_GPa": 1.9, "kinetic_energy_and_motion": "Ni 54%, O 39%"}, {"frequency_cm-1": 279, "symmetry": "Bg", "allowed_in": "Raman", "gruneisen_parameter": 1.61, "slope_cm-1_per_GPa": 3.6, "kinetic_energy_and_motion": "O 54%, Ni 42%"}, {"frequency_cm-1": 288, "symmetry": "Au", "allowed_in": "infrared", "gruneisen_parameter": 2.63, "slope_cm-1_per_GPa": 6.2, "kinetic_energy_and_motion": "O 64%, Ni 26%"}, {"frequency_cm-1": 320, "symmetry": "Bg", "allowed_in": "Raman", "gruneisen_parameter": 1.45, "slope_cm-1_per_GPa": 3.8, "kinetic_energy_and_motion": "O 70%, Ni 27%"}, {"frequency_cm-1": 320, "symmetry": "Ag", "allowed_in": "Raman", "gruneisen_parameter": 0.91, "slope_cm-1_per_GPa": 2.4, "kinetic_energy_and_motion": "O 91%"}, {"frequency_cm-1": 321, "symmetry": "Bu", "allowed_in": "infrared", "gruneisen_parameter": 1.04, "slope_cm-1_per_GPa": 2.7, "kinetic_energy_and_motion": "O 66%, Si 19%, Ni 15%"}, {"frequency_cm-1": 337, "symmetry": "Au", "allowed_in": "infrared", "gruneisen_parameter": 1.22, "slope_cm-1_per_GPa": 3.3, "kinetic_energy_and_motion": "O 86%"}, {"frequency_cm-1": 351, "symmetry": "Bg", "allowed_in": "Raman", "gruneisen_parameter": 0.93, "slope_cm-1_per_GPa": 2.6, "kinetic_energy_and_motion": "O 94%"}, {"frequency_cm-1": 353, "symmetry": "Ag", "allowed_in": "Raman", "gruneisen_parameter": 1.75, "slope_cm-1_per_GPa": 5.0, "kinetic_energy_and_motion": "O 86%"}, {"frequency_cm-1": 354, "symmetry": "Bu", "allowed_in": "infrared", "gruneisen_parameter": 1.49, "slope_cm-1_per_GPa": 4.3, "kinetic_energy_and_motion": "O 65%, Ni 24%"}, {"frequency_cm-1": 391, "symmetry": "Au", "allowed_in": "infrared", "gruneisen_parameter": -0.26, "slope_cm-1_per_GPa": -0.8, "kinetic_energy_and_motion": "O 65%, Si 35%"}, {"frequency_cm-1": 407, "symmetry": "Au", "allowed_in": "infrared", "gruneisen_parameter": 1.24, "slope_cm-1_per_GPa": 4.1, "kinetic_energy_and_motion": "O 96%"}, {"frequency_cm-1": 413, "symmetry": "Ag", "allowed_in": "Raman", "gruneisen_parameter": 0.48, "slope_cm-1_per_GPa": 1.6, "kinetic_energy_and_motion": "O 82%"}, {"frequency_cm-1": 421, "symmetry": "Bg", "allowed_in": "Raman", "gruneisen_parameter": -0.13, "slope_cm-1_per_GPa": -0.4, "kinetic_energy_and_motion": "O 69%, Si 17%"}, {"frequency_cm-1": 442, "symmetry": "Bu", "allowed_in": "infrared", "gruneisen_parameter": 0.56, "slope_cm-1_per_GPa": 2.0, "kinetic_energy_and_motion": "O 85%"}, {"frequency_cm-1": 447, "symmetry": "Bg", "allowed_in": "Raman", "gruneisen_parameter": 0.22, "slope_cm-1_per_GPa": 0.8, "kinetic_energy_and_motion": "O 45%, Si 43%"}, {"frequency_cm-1": 454, "symmetry": "Au", "allowed_in": "infrared", "gruneisen_parameter": 0.12, "slope_cm-1_per_GPa": 0.4, "kinetic_energy_and_motion": "O 75%, Si 22%"}, {"frequency_cm-1": 472, "symmetry": "Bu", "allowed_in": "infrared", "gruneisen_parameter": -0.46, "slope_cm-1_per_GPa": -1.8, "kinetic_energy_and_motion": "O 74%, Si 16%"}, {"frequency_cm-1": 487, "symmetry": "Au", "allowed_in": "infrared", "gruneisen_parameter": 0.49, "slope_cm-1_per_GPa": 1.9, "kinetic_energy_and_motion": "O 72%, Si 27%"}, {"frequency_cm-1": 497, "symmetry": "Ag", "allowed_in": "Raman", "gruneisen_parameter": -0.04, "slope_cm-1_per_GPa": -0.2, "kinetic_energy_and_motion": "O 78%, Si 21%"}, {"frequency_cm-1": 514, "symmetry": "Bu", "allowed_in": "infrared", "gruneisen_parameter": 0.32, "slope_cm-1_per_GPa": 1.3, "kinetic_energy_and_motion": "O 59%, Si 36%"}, {"frequency_cm-1": 515, "symmetry": "Bg", "allowed_in": "Raman", "gruneisen_parameter": 0.4, "slope_cm-1_per_GPa": 1.7, "kinetic_energy_and_motion": "O 97%"}, {"frequency_cm-1": 538, "symmetry": "Au", "allowed_in": "infrared", "gruneisen_parameter": 0.48, "slope_cm-1_per_GPa": 2.1, "kinetic_energy_and_motion": "O 95%"}, {"frequency_cm-1": 541, "symmetry": "Bg", "allowed_in": "Raman", "gruneisen_parameter": 0.36, "slope_cm-1_per_GPa": 1.6, "kinetic_energy_and_motion": "O 76%, Si 18%"}, {"frequency_cm-1": 551, "symmetry": "Ag", "allowed_in": "Raman", "gruneisen_parameter": 0.31, "slope_cm-1_per_GPa": 1.4, "kinetic_energy_and_motion": "O 68%, Si 30%"}, {"frequency_cm-1": 619, "symmetry": "Bu", "allowed_in": "infrared", "gruneisen_parameter": 0.58, "slope_cm-1_per_GPa": 2.9, "kinetic_energy_and_motion": "O 57%, Si 40%"}, {"frequency_cm-1": 658, "symmetry": "Ag", "allowed_in": "Raman", "gruneisen_parameter": 0.65, "slope_cm-1_per_GPa": 3.5, "kinetic_energy_and_motion": "O 68%, Si 31%"}, {"frequency_cm-1": 736, "symmetry": "Bg", "allowed_in": "Raman", "gruneisen_parameter": 0.11, "slope_cm-1_per_GPa": 0.7, "kinetic_energy_and_motion": "Si 86%; stretches Si–O"}, {"frequency_cm-1": 755, "symmetry": "Au", "allowed_in": "infrared", "gruneisen_parameter": 0.24, "slope_cm-1_per_GPa": 1.5, "kinetic_energy_and_motion": "Si 82%, O 17%; stretches Si–O"}, {"frequency_cm-1": 870, "symmetry": "Bg", "allowed_in": "Raman", "gruneisen_parameter": 1.0, "slope_cm-1_per_GPa": 7.0, "kinetic_energy_and_motion": "O 79%, Si 20%; stretches Si–O"}, {"frequency_cm-1": 872, "symmetry": "Au", "allowed_in": "infrared", "gruneisen_parameter": 1.06, "slope_cm-1_per_GPa": 7.5, "kinetic_energy_and_motion": "O 80%, Si 20%; stretches Si–O"}, {"frequency_cm-1": 914, "symmetry": "Bu", "allowed_in": "infrared", "gruneisen_parameter": 0.89, "slope_cm-1_per_GPa": 6.6, "kinetic_energy_and_motion": "O 66%, Si 34%; stretches Si–O"}, {"frequency_cm-1": 963, "symmetry": "Ag", "allowed_in": "Raman", "gruneisen_parameter": 0.77, "slope_cm-1_per_GPa": 6.0, "kinetic_energy_and_motion": "O 62%, Si 38%; stretches Si–O"}, {"frequency_cm-1": 977, "symmetry": "Bu", "allowed_in": "infrared", "gruneisen_parameter": null, "slope_cm-1_per_GPa": null, "kinetic_energy_and_motion": "O 75%, Si 25%; stretches Si–O"}, {"frequency_cm-1": 978, "symmetry": "Ag", "allowed_in": "Raman", "gruneisen_parameter": 0.33, "slope_cm-1_per_GPa": 2.6, "kinetic_energy_and_motion": "O 76%, Si 24%; stretches Si–O"}, {"frequency_cm-1": 1009, "symmetry": "Bg", "allowed_in": "Raman", "gruneisen_parameter": 1.05, "slope_cm-1_per_GPa": 8.6, "kinetic_energy_and_motion": "O 60%, Si 40%; stretches Si–O"}, {"frequency_cm-1": 1022, "symmetry": "Ag", "allowed_in": "Raman", "gruneisen_parameter": 0.81, "slope_cm-1_per_GPa": 6.7, "kinetic_energy_and_motion": "O 69%, Si 31%; stretches Si–O"}, {"frequency_cm-1": 1027, "symmetry": "Bu", "allowed_in": "infrared", "gruneisen_parameter": 0.85, "slope_cm-1_per_GPa": 7.1, "kinetic_energy_and_motion": "O 65%, Si 35%; stretches Si–O"}, {"frequency_cm-1": 1037, "symmetry": "Au", "allowed_in": "infrared", "gruneisen_parameter": 0.45, "slope_cm-1_per_GPa": 3.8, "kinetic_energy_and_motion": "O 81%, Si 19%; stretches Si–O"}, {"frequency_cm-1": 1041, "symmetry": "Au", "allowed_in": "infrared", "gruneisen_parameter": 0.47, "slope_cm-1_per_GPa": 4.0, "kinetic_energy_and_motion": "O 70%, Si 30%; stretches Si–O"}, {"frequency_cm-1": 1048, "symmetry": "Bg", "allowed_in": "Raman", "gruneisen_parameter": null, "slope_cm-1_per_GPa": null, "kinetic_energy_and_motion": "O 88%; stretches Si–O"}], "bulk_modulus_GPa": 123, "percent_change_of_axes_for_1_percent_of_volume": {"a": 0.18, "b": 0.46, "c": 0.36}}, "structure": {"cell": {"a": 10.001, "b": 8.779, "c": 5.296, "beta": 112.58}, "sites": [["Ni", "4e", 0, 0.0949, 0.25], ["Ni", "4e", 0, 0.7449, 0.25], ["Si", "8f", 0.2063, 0.4099, 0.2017], ["O", "8f", 0.1177, 0.0913, 0.6648], ["O", "8f", 0.123, 0.2506, 0.1537], ["O", "8f", 0.1512, 0.475, 0.8856]], "relaxed_in": "r²SCAN+U (U = 2.4 eV on Ni)", "starting_structure": "a calculated one from the Open Quantum Materials Database"}, "ground_state": {"method": "r²SCAN+U", "program": "dft", "energy_above_hull_meV_per_atom": 22, "magnetic_order": "antiferromagnetic"}, "notes_on_the_results": {"notes": ["The lines at 977 and 1048 cm⁻¹ move too unevenly on the two sides to have a single slope. Squeezing and stretching give Grüneisen parameters of 0.27 and 0.10 at 977 cm⁻¹; 0.07 and −0.11 at 1048 cm⁻¹. Any other figure for such a line is the mean of the two sides', and counts as no value.", "A separate calculation of its harmonic spectrum, by frozen waves, found no imaginary mode at its own wavevectors."]}, "run_times": {"this_property": ["r²SCAN+U relaxation in a fixed cell, 9 runs (40 atoms, 96 k-points, spin-polarised): from 66 s (3 steps) to 2.0 min (6 steps) on 16 vCPUs (AMD EPYC), summing to 13 min.", "r²SCAN+U finite-difference Γ-point phonons with their ground state, 3 runs (40 atoms, 24 k-points, spin-polarised): 12 to 20 min each on 16 vCPUs, summing to 47 min.", "Together these used 16 vCPU-hours."]}}